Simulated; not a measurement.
{"material": "amorphous SiO₂/largely crystalline HfO₂ with an oxide layer of 75% B and 25% Tm", "family": "dipole layers between amorphous silica and largely crystalline hafnia", "design": {"dopant": "Tm", "codopant": "B", "share": 75}, "added_cations_1e14_per_cm2": {"B": 5.44, "Tm": 1.81}, "method": "Learned potentials made this structure. NEP89 quenched the two films, and PET-MAD relaxed them, and then, with every mass set to 25 u, melted the middle of the stack at 5000 K, held it at 3200 K for 4.5 ps, cooled it to 1400 K in 9 ps and then to 100 K, and relaxed it. r²SCAN in our DFT code at 500 eV (PAW, Γ point, dipole correction) then relaxed it for up to 12 steps, towards 0.12 eV/Å. Atoms tagged 0 stayed where the potentials put them, and those tagged 2 moved as one body. The undoped stacks' and crystalline oxides' values were calculated beforehand in our DFT code, with the same PAW files. A threshold shift is the vacuum step of a blank, which is the same stack with a layer of HfO₂, less this stack's. The learned potential is poor for open 4f shells, so it melted Lu in place of Tm, and only the DFT relaxation tells the two apart. There Tm is trivalent, with its 4f electrons held in the core, so their levels are left out of the gap.", "check_against_measurements": "This method missed its check: for six elements, differences between mean shifts were 0.32 V off, where 0.25 was allowed and predicting no change gives 0.44. That supports a large change's direction, and not its size. The other quantities are unchecked. No measured shift was compared for B. No measured shift was compared for Tm.", "limits": "There is no silicon channel, gate metal or fixed charge, and the layer was put at the interface by hand. The potentials have no explicit long-range electrostatics. PET-MAD's energies favour large dipoles more than r²SCAN's do, so it probably exaggerates differences between layers. The slab's free faces can set its gap. The melt's height is fixed by an assumed volume for each oxide, which the added thickness mostly repeats.", "note": "This is one small glass. Its step scatters from glass to glass by 0.6 to 1.2 V, depending on the layer, so only the mean of many is a prediction. A state's shares are as our DFT code divides it among the atoms, and another division would give other shares.", "caution": "Some of these results are doubtful; see the notes after them.", "zero_of_the_shifts": "The blank only adds HfO₂ to HfO₂, which should shift nothing, yet its vacuum step lies 0.26 ± 0.05 V from that of the stack with no layer, for an unknown cause. So the zero of these shifts is unsure by about that much, and those from the blank were mostly more negative than the measured ones. This layer's mean shift is negative from the blank and positive from the stack with no layer, so the calculation doesn't show which way it moves a threshold.", "threshold_shift_of_all_cells_V": {"mean": -0.228, "standard_error": 0.086, "cells": 127, "mean_from_the_stack_with_no_layer": 0.036}, "r2SCAN": {"vacuum_step_hafnia_less_silica_eV": -0.547, "slab_gap_eV": 3.934, "highest_filled_state_shares": {"O": 0.96, "Si": 0.0, "Hf": 0.04, "B": 0.0, "Tm": 0.0}, "lowest_empty_state_shares": {"O": 0.46, "Si": 0.02, "Hf": 0.5, "B": 0.01, "Tm": 0.01}, "threshold_shift_V": -0.46, "largest_force_left_eV_per_angstrom": 0.054, "dopants": {"B": {"effective_coordination_number": 3.11, "oxygen_bond_angstrom": 1.388, "share_of_its_oxygens_on_Si": 0.24, "share_of_its_oxygens_on_Hf": 0.59}, "Tm": {"effective_coordination_number": 4.84, "oxygen_bond_angstrom": 2.177, "share_of_its_oxygens_on_Si": 0.45, "share_of_its_oxygens_on_Hf": 0.45}}, "Si_O_Si_bridges": 41, "oxygens_on_one_Si": 13, "O_O_bonds": 0}, "structure_from_the_learned_potentials": {"cell_angstrom": [10.5, 10.5, 29.0], "elements": "O Si O Si O O O O O O Si O Si O O O O Si O Si O O O Si O O Si O O O O Si Si Si O O Si O Si O O O O O O O Si Si Si O Si O Si Si O Si O O O O Si O Si Si O O O O O O Si O O Hf O O Hf Hf Hf Hf O Hf O O Hf O Hf Hf Hf Hf O Hf O O O Hf O O Hf Hf O O O O O O O O O O O Hf Hf O O O O O Hf O Hf Hf O Hf Hf O O O Hf O O O O O O O Hf O O O O O O O O B O O O B Tm B O O O B O O O O Tm B O B", "tags": "01110011101001001010010001100110000011100011000111010000011110111111101121121222211212222111122112211222212212121121222121121112222112111112121111111111111111111111", "positions_angstrom": [[3.092, 1.121, 7.714], [10.374, 7.725, 12.188], [7.021, 4.565, 9.957], [7.083, 1.614, 11.372], [2.183, 6.984, 5.922], [3.866, 6.94, 7.963], [1.949, 0.398, 12.457], [0.024, 7.248, 10.659], [1.065, 2.32, 14.194], [9.058, 6.115, 8.632], [3.133, 0.138, 11.164], [5.565, 9.463, 7.555], [1.804, 0.98, 8.679], [0.304, 4.73, 9.844], [3.583, 2.873, 5.899], [0.832, 9.074, 6.561], [1.72, 2.536, 9.26], [8.568, 6.41, 7.121], [2.101, 10.489, 9.909], [7.041, 9.083, 8.117], [3.903, 4.361, 8.196], [9.75, 6.492, 13.051], [1.005, 6.893, 8.234], [4.42, 4.039, 6.682], [9.868, 6.897, 6.232], [5.088, 6.21, 10.094], [7.619, 3.096, 9.654], [9.535, 0.22, 5.553], [8.294, 2.97, 8.182], [9.966, 1.126, 12.654], [4.107, 9.436, 11.374], [8.001, 0.454, 6.085], [0.483, 0.132, 6.287], [3.167, 1.306, 6.108], [6.786, 10.088, 5.348], [8.024, 4.979, 6.498], [1.727, 9.59, 13.682], [7.019, 8.987, 9.684], [5.895, 5.16, 13.833], [7.524, 7.674, 7.363], [7.779, 2.079, 5.907], [0.487, 0.898, 7.734], [7.578, 0.176, 11.97], [5.546, 8.217, 15.888], [7.997, 10.326, 7.615], [5.934, 3.531, 6.889], [3.774, 6.914, 6.318], [1.623, 3.844, 10.198], [0.966, 1.867, 12.672], [1.299, 8.289, 12.794], [7.532, 3.424, 6.831], [8.158, 7.845, 14.674], [3.947, 5.738, 9.07], [5.308, 9.598, 5.958], [4.627, 8.132, 5.607], [0.841, 7.464, 6.71], [4.285, 0.281, 5.541], [8.355, 2.632, 11.079], [6.504, 1.86, 9.857], [9.364, 8.992, 12.319], [8.9, 10.391, 12.942], [4.343, 5.45, 5.854], [10.493, 6.254, 9.366], [6.294, 5.58, 11.006], [7.498, 5.243, 14.262], [3.125, 8.741, 17.24], [1.332, 3.057, 11.66], [2.772, 5.054, 10.147], [5.937, 2.021, 12.44], [1.712, 0.873, 5.476], [8.728, 6.417, 14.301], [7.028, 6.813, 11.67], [3.739, 3.123, 21.646], [9.123, 9.557, 19.472], [3.592, 0.718, 17.499], [8.939, 8.37, 23.6], [7.486, 9.16, 16.042], [10.236, 3.118, 23.228], [2.325, 8.371, 22.128], [4.988, 3.119, 23.23], [6.46, 10.119, 21.838], [6.727, 1.162, 18.163], [7.877, 1.533, 19.917], [8.988, 6.618, 21.643], [3.666, 10.112, 19.422], [8.939, 1.372, 23.6], [10.236, 6.618, 23.228], [10.237, 10.118, 23.229], [7.573, 1.369, 22.125], [8.309, 4.324, 16.407], [8.233, 10.239, 17.7], [3.687, 6.682, 19.559], [6.091, 0.152, 16.371], [8.988, 10.118, 21.643], [3.69, 8.372, 23.604], [6.811, 6.666, 18.95], [0.302, 2.739, 19.035], [3.69, 4.875, 23.604], [2.324, 4.872, 22.129], [4.205, 9.906, 16.019], [7.658, 8.26, 20.016], [0.88, 4.869, 23.651], [3.69, 1.372, 23.603], [8.94, 4.87, 23.601], [1.211, 6.621, 21.84], [6.718, 5.389, 17.078], [8.99, 3.119, 21.642], [6.133, 8.368, 23.648], [2.644, 1.284, 19.994], [6.461, 3.118, 21.84], [5.145, 5.331, 19.175], [4.987, 10.118, 23.229], [10.127, 1.38, 15.218], [10.26, 8.054, 19.006], [6.132, 1.368, 23.651], [5.284, 2.539, 17.568], [1.21, 3.119, 21.841], [1.211, 10.121, 21.84], [7.574, 4.869, 22.125], [7.688, 4.964, 19.977], [2.323, 1.37, 22.129], [10.005, 6.85, 17.492], [2.665, 8.415, 19.99], [7.573, 8.369, 22.125], [2.247, 3.135, 19.402], [9.518, 4.962, 18.02], [2.376, 4.992, 19.98], [3.739, 10.12, 21.645], [4.987, 6.618, 23.229], [6.46, 6.618, 21.838], [3.739, 6.622, 21.644], [5.212, 7.871, 19.076], [0.585, 10.096, 14.642], [0.882, 8.369, 23.652], [5.496, 0.19, 19.324], [3.164, 9.539, 14.378], [8.802, 3.398, 19.515], [7.937, 2.864, 17.795], [8.815, 2.84, 15.234], [0.882, 1.368, 23.652], [0.275, 1.453, 17.041], [6.132, 4.868, 23.65], [3.877, 2.584, 13.357], [3.053, 3.135, 17.614], [3.9, 1.58, 11.228], [5.568, 7.869, 14.513], [5.691, 4.718, 12.295], [0.091, 0.394, 19.171], [8.514, 0.012, 14.534], [3.988, 2.072, 17.124], [4.759, 4.689, 17.23], [2.512, 7.492, 17.091], [5.125, 4.026, 14.84], [5.196, 6.559, 14.216], [8.086, 7.632, 17.39], [0.215, 1.438, 18.38], [1.247, 7.348, 16.657], [3.971, 2.019, 15.607], [3.222, 6.365, 17.516], [5.888, 8.845, 13.679], [6.136, 8.73, 11.511], [4.341, 2.859, 14.613], [9.517, 5.835, 15.604], [4.58, 2.088, 12.306]]}, "structure_after_r2SCAN": {"cell_angstrom": [10.5, 10.5, 29.0], "elements": "O Si O Si O O O O O O Si O Si O O O O Si O Si O O O Si O O Si O O O O Si Si Si O O Si O Si O O O O O O O Si Si Si O Si O Si Si O Si O O O O Si O Si Si O O O O O O Si O O Hf O O Hf Hf Hf Hf O Hf O O Hf O Hf Hf Hf Hf O Hf O O O Hf O O Hf Hf O O O O O O O O O O O Hf Hf O O O O O Hf O Hf Hf O Hf Hf O O O Hf O O O O O O O Hf O O O O O O O O B O O O B Tm B O O O B O O O O Tm B O B", "tags": "01110011101001001010010001100110000011100011000111010000011110111111101121121222211212222111122112211222212212121121222121121112222112111112121111111111111111111111", "positions_angstrom": [[3.092, 1.121, 7.714], [10.554, 7.712, 12.126], [6.998, 4.529, 9.869], [7.175, 1.55, 11.349], [2.183, 6.984, 5.922], [3.866, 6.94, 7.963], [2.072, 0.384, 12.408], [0.128, 7.249, 10.596], [1.23, 2.251, 14.155], [9.058, 6.115, 8.632], [3.212, 0.139, 11.106], [5.565, 9.463, 7.555], [1.804, 0.98, 8.679], [0.312, 4.709, 9.82], [3.583, 2.873, 5.899], [0.832, 9.074, 6.561], [1.722, 2.535, 9.247], [8.568, 6.41, 7.121], [2.14, 10.48, 9.886], [7.041, 9.083, 8.117], [3.903, 4.361, 8.196], [9.951, 6.456, 12.955], [1.005, 6.893, 8.234], [4.42, 4.039, 6.682], [9.868, 6.897, 6.232], [5.095, 6.192, 10.096], [7.627, 3.065, 9.646], [9.535, 0.22, 5.553], [8.294, 2.97, 8.182], [10.102, 1.11, 12.559], [4.187, 9.44, 11.32], [8.001, 0.454, 6.085], [0.483, 0.132, 6.287], [3.167, 1.306, 6.108], [6.786, 10.088, 5.348], [8.024, 4.979, 6.498], [1.9, 9.551, 13.614], [7.04, 8.998, 9.682], [6.131, 5.1, 13.761], [7.524, 7.674, 7.363], [7.779, 2.079, 5.907], [0.487, 0.898, 7.734], [7.726, 0.131, 11.929], [5.872, 8.099, 15.894], [7.997, 10.326, 7.615], [5.934, 3.531, 6.889], [3.774, 6.914, 6.318], [1.643, 3.846, 10.182], [1.091, 1.846, 12.629], [1.492, 8.258, 12.7], [7.532, 3.424, 6.831], [8.26, 7.77, 14.499], [3.947, 5.738, 9.07], [5.308, 9.598, 5.958], [4.627, 8.132, 5.607], [0.841, 7.464, 6.71], [4.285, 0.281, 5.541], [8.38, 2.647, 11.072], [6.573, 1.782, 9.84], [9.546, 8.975, 12.246], [9.072, 10.363, 12.871], [4.343, 5.45, 5.854], [10.506, 6.233, 9.346], [6.338, 5.552, 10.945], [7.743, 5.156, 14.112], [3.464, 8.662, 17.02], [1.417, 3.067, 11.646], [2.775, 5.069, 10.134], [6.005, 1.88, 12.41], [1.712, 0.873, 5.476], [8.92, 6.364, 14.191], [7.108, 6.773, 11.588], [4.192, 3.078, 21.506], [9.546, 9.564, 19.346], [4.012, 0.619, 17.389], [9.393, 8.324, 23.46], [7.796, 9.079, 15.978], [10.689, 3.073, 23.089], [2.778, 8.326, 21.988], [5.441, 3.074, 23.09], [6.913, 10.074, 21.698], [7.142, 1.126, 18.032], [8.378, 1.438, 19.772], [9.442, 6.573, 21.503], [4.143, 10.055, 19.313], [9.392, 1.326, 23.46], [10.689, 6.573, 23.088], [10.691, 10.072, 23.089], [8.026, 1.324, 21.985], [8.664, 4.27, 16.319], [8.656, 10.205, 17.546], [4.066, 6.66, 19.427], [6.444, 0.058, 16.303], [9.441, 10.072, 21.503], [4.144, 8.326, 23.464], [7.202, 6.65, 18.858], [0.736, 2.666, 18.956], [4.143, 4.83, 23.465], [2.777, 4.827, 21.989], [4.548, 9.841, 15.84], [8.084, 8.234, 19.872], [1.334, 4.824, 23.511], [4.143, 1.327, 23.463], [9.393, 4.825, 23.461], [1.664, 6.576, 21.7], [7.09, 5.316, 16.947], [9.443, 3.074, 21.502], [6.586, 8.323, 23.509], [3.095, 1.222, 19.868], [6.915, 3.073, 21.7], [5.552, 5.329, 19.064], [5.441, 10.073, 23.09], [10.316, 1.298, 15.179], [10.637, 8.019, 18.848], [6.585, 1.323, 23.511], [5.685, 2.467, 17.404], [1.664, 3.074, 21.701], [1.664, 10.076, 21.7], [8.028, 4.824, 21.985], [8.124, 4.928, 19.833], [2.776, 1.325, 21.989], [10.387, 6.79, 17.372], [3.065, 8.382, 19.85], [8.026, 8.324, 21.986], [2.682, 3.068, 19.317], [9.956, 4.887, 17.882], [2.814, 4.944, 19.845], [4.192, 10.075, 21.505], [5.44, 6.573, 23.089], [6.913, 6.573, 21.698], [4.193, 6.576, 21.505], [5.594, 7.885, 18.969], [0.717, 10.012, 14.548], [1.335, 8.324, 23.513], [5.946, 0.22, 19.248], [3.331, 9.542, 14.292], [9.249, 3.359, 19.39], [8.32, 2.836, 17.716], [9.017, 2.762, 15.118], [1.335, 1.323, 23.513], [0.591, 1.478, 16.928], [6.585, 4.822, 23.511], [4.008, 2.638, 13.285], [3.458, 3.036, 17.518], [3.962, 1.588, 11.162], [5.815, 7.801, 14.526], [5.824, 4.656, 12.238], [0.583, 0.296, 18.99], [8.696, -0.051, 14.457], [4.384, 1.975, 17.007], [5.12, 4.622, 17.139], [2.879, 7.408, 16.92], [5.373, 3.973, 14.765], [5.472, 6.51, 14.156], [8.447, 7.562, 17.272], [0.638, 1.394, 18.265], [1.611, 7.227, 16.484], [4.317, 1.91, 15.482], [3.598, 6.303, 17.387], [5.917, 8.874, 13.729], [6.201, 8.699, 11.532], [4.582, 2.818, 14.52], [9.762, 5.841, 15.48], [4.659, 2.063, 12.246]]}, "notes_on_the_results": {"known_limit": "Where our DFT code holds a lanthanide's 4f shell in the core, it uses pslibrary's PAW files with an added f projector. That projector was set by agreement with VASP, so a repeat in VASP isn't wholly independent. "}, "run_times": ["melt and quench of 2 cells with the learned potential PET-MAD, 64 runs (164 atoms): 2,099 to 4,952 s each on 4 vCPUs (AMD EPYC, Intel Xeon).", "r²SCAN relaxation in our DFT code, 128 runs (164 atoms): 104 to 811 s each on 16 vCPUs (AMD EPYC, Intel Xeon).", "HSE06 single point in our DFT code, 4 runs (164 atoms): 453 to 1,046 s each on 16 vCPUs (AMD EPYC, Intel Xeon)."]}